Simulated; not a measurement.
{"formula": "CeYGeCl2", "space_group": "P3m1", "property": "effective masses", "method": {"name": "r²SCAN+rVV10 without spin–orbit coupling or phonons, as the bare bands' conductivity masses, averaged over each edge's carriers at 300 K", "program": "The DFT code and BoltzTraP2 26.3.1", "known_error": "We have no test on magnets or on bands as narrow as its holes', whose masses depend strongly on the functional, and whose real carriers often hop as small polarons."}, "notes": ["A carrier's mass is the harmonic mean over directions.", "The distance to the next band is the least at one k-point, among the states within 0.1 eV of the edge.", "The masses are averaged over magnetic domains.", "The moments are held in their order, which a real crystal may have lost at 300 K. Another order, even of nearly the same energy, can halve or double a heavy mass.", "Values are capped at 50 mₑ. A heavier mass is only rough, and the interpolation's noise can make it far too light.", "The magnetic cell is 4 times as large as the crystal's primitive cell. That folds the bands, so the next band can be the same one, brought from another wavevector.", "The remaining notes are on the crystal's structure and ground state.", "r²SCAN leaves the 4f electron of trivalent Ce at the Fermi level, which can make an insulator a metal. A partly filled 4f shell has several states in r²SCAN, and a calculation can end in one that is up to 0.1 eV per atom above the lowest.", "Beside the open 4f shell of trivalent Ce, Eu or Yb, the gap in r²SCAN+rVV10 usually opens at the 4f levels, and was 4 to 8 times too narrow in our tests on five oxides.", "r²SCAN+rVV10 can choose the wrong magnetic order, or give one to a crystal that really has none."], "caution": "Some of these results are doubtful; see the notes after them.", "structure": {"cell": {"a": 4.193, "c": 9.079}, "sites": [["Ce", "1a", 0, 0, 0], ["Y", "1b", "1/3", "2/3", 0.3641], ["Ge", "1c", "2/3", "1/3", 0.1882], ["Cl", "1a", 0, 0, 0.5267], ["Cl", "1b", "1/3", "2/3", 0.823]], "relaxed_in": "r²SCAN+rVV10", "starting_structure": "a calculated one from the Open Quantum Materials Database"}, "values": {"electron_mass_mₑ": 0.41, "electron_masses_by_direction_mₑ": {"in the ab plane": 0.32, "along c": 0.93}, "electron_density_of_states_mass_mₑ": 1.1, "effective_density_of_conduction_states_at_300_K_per_cm3": 2.8e+19, "distance_to_the_next_conduction_band_of_its_spin_eV": 0.0, "hole_mass_mₑ": "over 50", "hole_masses_by_direction_mₑ": {"in the ab plane": 34, "along c": "over 50"}, "hole_density_of_states_mass_mₑ": 20, "effective_density_of_valence_states_at_300_K_per_cm3": 2.2e+21, "distance_to_the_next_valence_band_of_its_spin_eV": 0.0}, "ground_state": {"method": "r²SCAN+rVV10", "program": "dft", "energy_above_hull_meV_per_atom": 18, "magnetic_order": "antiferromagnetic", "kind_of_order_is_decided_in_this_method": false}, "notes_on_the_results": {"notes": ["Two bands of one spin meet at the conduction bottom, to within 5 meV.", "Holes: 34.5 mₑ in the ab plane and 1300 along c, with a harmonic mean of 51. Their density-of-states mass, with all bands and valleys, is 19.9 mₑ. At the edge's own wavevector, the next band of its spin lies 0.08 eV lower. Among the states within 0.1 eV of the edge, that vertical distance falls to zero.", "HSE06 puts a band edge in another valley, so the masses may differ from these.", "The gap of these bands, 0.12 eV, is well under HSE06's, 0.54, so their edges may be other states than the real ones, or have other shapes.", "The conduction band may be cerium's 4f, which r²SCAN misplaces.", "The remaining notes are on the crystal's structure and ground state.", "One compound that might be among its lowest competing phases, CeY₄Ge₄ (structure by analogy, space group P2_12_12_1, with 36 atoms in its primitive cell), went uncalculated, so the energy above the hull may be too low.", "The magnetic order is undecided, since the lowest states are too close to rank with confidence."]}, "run_times": {"this_property": ["r²SCAN+rVV10 single point with band energies, 7 runs (20 atoms, 216 k-points, spin-polarised): from 3.3 min (bands at 1 k-point) to 12 min (bands at 190 k-points) on 16 vCPUs, summing to 60 min.", "BoltzTraP2, band interpolation and Boltzmann transport (20 atoms, 14 bands, 701 irreducible k-points): 21 s on 4 vCPUs (Intel Xeon).", "Together these used 16 vCPU-hours."]}}